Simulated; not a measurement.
{"series": "Knocking atoms off Si₀.₅Ge₀.₅(100)-(2×1), with one H on each dimer atom, then modified (H replaced by F: 2 in the cell, or 1.6 per nm²), along the normal", "what_changes": "the kicked atoms", "about": "These values are gathered from the members' own records, and the series may have further members that aren't given here. A pair of members is compared in the methods that have both. The methods disagree on it if two put it in opposite orders, each by more than any stated margin, and it's otherwise too close to tell if one is within that margin. Signs are counted likewise. A percentage is null where the mean size is within the margin. Agreement between methods doesn't show that they're right.", "quantities": [{"quantity": "the least kick that takes it off, in eV", "methods_and_checks": ["Molecular dynamics in r²SCAN in VASP, on few k-points, with each threshold found to within 3%. Where surfaces are compared, each has one site, chosen for its few bonds to the host, and beside a foreign atom if any is. It needn't be the easiest site. A group's atoms all get the same velocity, and the threshold for a recoil of just one of them could be quite different. A sample was searched again in other functionals. Three thresholds in r²SCAN were checked against electron-beam damage. A threshold's largest part is the energy to free an atom, which was checked by 24 elements' cohesive energies, without zero-point or spin–orbit terms. In r²SCAN those are a mean of 0.36 eV (6%) off, and the differences between elements 0.51 eV (25%), of which 94% have the right sign. The three thresholds meet the marks that were set beforehand, and those differences miss theirs, of 20%. Neither check has a surface of this sort, so it's unchecked."], "members": [{"member": "F from atom 78, with 1 bond to Si", "r²SCAN": 6.65}, {"member": "SiF from atom 66, with 3 bonds to Ge and Si", "r²SCAN": 7.67}, {"member": "SiF from atom 68, with 3 bonds to Ge", "r²SCAN": 7.27}]}, {"quantity": "the frozen removal energy, in eV", "methods_and_checks": ["In VASP, on few k-points. The energy to take the kicked atoms far away with every atom frozen, theirs and the slab's, as single points on the r²SCAN structure. The slab and the free atoms are each neutral, and each the lowest that a few starting spins led to. The other methods start from r²SCAN's electronic states, and only rVV10 has long-range dispersion. Nothing relaxes, so it's more than a desorption energy. It can't be measured."], "members": [{"member": "F from atom 78, with 1 bond to Si", "r²SCAN": 5.85, "r²SCAN+rVV10": 5.89, "PBEsol": 6.21, "RPBE": 5.61, "HSE06": 5.74}, {"member": "SiF from atom 66, with 3 bonds to Ge and Si", "r²SCAN": 6.05, "r²SCAN+rVV10": 6.22, "PBEsol": 6.0, "RPBE": 5.2, "HSE06": 6.1}, {"member": "SiF from atom 68, with 3 bonds to Ge", "r²SCAN": 5.87, "r²SCAN+rVV10": 6.03, "PBEsol": 5.81, "RPBE": 4.97, "HSE06": 5.92}], "agreement": {"margin": 0.1, "all methods": {"on_each_member's_sign": {"agree": 3, "disagree": 0}, "on_each_pair's_order": {"agree": 1, "disagree": 2}}, "r²SCAN+rVV10 against r²SCAN": {"on_each_member's_sign": {"agree": 3, "disagree": 0}, "on_each_pair's_order": {"agree": 2, "disagree": 0, "too_close_to_tell": 1}, "mean_difference": 0.123, "mean_absolute_difference_as_percent_of_the_mean_size": 2.1, "mean_absolute_difference_in_changes_between_members_as_percent_of_their_mean_size": 65.0}, "PBEsol against r²SCAN": {"on_each_member's_sign": {"agree": 3, "disagree": 0}, "on_each_pair's_order": {"agree": 1, "disagree": 1, "too_close_to_tell": 1}, "mean_difference": 0.0833, "mean_absolute_difference_as_percent_of_the_mean_size": 2.6, "mean_absolute_difference_in_changes_between_members_as_percent_of_their_mean_size": 210.0}, "RPBE against r²SCAN": {"on_each_member's_sign": {"agree": 3, "disagree": 0}, "on_each_pair's_order": {"agree": 1, "disagree": 1, "too_close_to_tell": 1}, "mean_difference": -0.663, "mean_absolute_difference_as_percent_of_the_mean_size": 11.2, "mean_absolute_difference_in_changes_between_members_as_percent_of_their_mean_size": 330.0}, "HSE06 against r²SCAN": {"on_each_member's_sign": {"agree": 3, "disagree": 0}, "on_each_pair's_order": {"agree": 2, "disagree": 0, "too_close_to_tell": 1}, "mean_difference": -0.00333, "mean_absolute_difference_as_percent_of_the_mean_size": 1.2, "mean_absolute_difference_in_changes_between_members_as_percent_of_their_mean_size": 80.0}}}]}